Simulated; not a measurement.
{"formula": "CaIn2P2", "space_group": "P6_3/mmc", "property": "band gap under pressure", "method": {"name": "r²SCAN, from cells of slightly less and more volume with the shape and atoms relaxed, at 0 K", "program": "dft", "known_error": "In our tests of r²SCAN on nine mostly stiff crystals without moments, the gap's dE/d ln V was on average 1.0 eV from the measured one and its dE/dP 7 meV per GPa, though a soft crystal's error per GPa can be many times that."}, "values": {"gap_slope_with_pressure_meV_per_GPa": 47.0, "gap_slope_with_log_volume_eV": -2.83, "least_direct_gap_slope_with_log_volume_eV": -6.11, "hydrostatic_bulk_modulus_GPa": 60.0}, "structure": {"cell": {"a": 4.049, "c": 17.479}, "sites": [["Ca", "2a", 0, 0, 0], ["In", "4f", "1/3", "2/3", 0.1701], ["P", "4f", "1/3", "2/3", 0.6027]], "relaxed_in": "r²SCAN", "starting_structure": "a measured one from the Crystallography Open Database"}, "ground_state": {"method": "r²SCAN", "program": "dft", "energy_above_hull_meV_per_atom": 0, "band_gap_eV": 0.84, "magnetic_order": "none"}, "notes_on_the_results": {"notes": ["With 2% less and more volume (steps of 0.02 in ln V), and the shape and atoms relaxed, the pressure changes by +1.25 and −1.15 GPa, which is a bulk modulus of 60.0 GPa. Each 1% of volume changes a by 0.33% and c by 0.34%.", "The r²SCAN gap changes by +57 meV when squeezed and by −56 meV when stretched, so dE/d ln V is −2.83 eV and dE/dP is 47.0 meV per GPa.", "The least direct gap changes by +123 meV when squeezed and by −121 meV when stretched, so its dE/d ln V is −6.11 eV and its dE/dP is 101.8 meV per GPa.", "The remaining notes are on the crystal's structure and ground state.", "At its size, the gap in r²SCAN is typically 20 to 40% too narrow, by our tests, and can be under half the real one."]}, "run_times": {"this_property": ["r²SCAN relaxation in a fixed cell, 5 runs (10 atoms, 243 k-points): from 4 s (1 step) to 15 s (4 steps) on 16 vCPUs (AMD EPYC), summing to 44 s.", "r²SCAN single point with band energies, 3 runs (10 atoms, 128 k-points, bands at 27 k-points): 5 to 10 s each on 4 vCPUs (AMD EPYC), summing to 21 s.", "Together these used 13 vCPU-minutes."]}}